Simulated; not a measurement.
{"formula": "Ba3Rh", "space_group": "Cmcm", "property": "electric field gradients and quadrupole couplings", "method": {"name": "r²SCAN+rVV10", "program": "dft", "known_error": "These runs use the DFT code's usual PAW data, as the ground state did."}, "notes": ["The gradients are for atoms at rest. Vzz is the tensor's principal value of largest size. A coupling is the size of eQVzz/h, for the isotope's tabulated quadrupole moment Q (Stone, IAEA, INDC(NDS)-0833, 2021). A site's number counts its element's sites in the structure's order.", "The gradients are those of the magnetic state, whose order, uneven filling of the orbitals or slight distortion can give a site a gradient or an asymmetry that the structure's symmetry forbids. Where it makes a site's atoms differ, the largest is given. An NQR line leaves out the hyperfine field of that order, which would split it."], "caution": "Some of these results are doubtful; see the notes after them.", "structure": {"cell": {"a": 4.306, "b": 14.61, "c": 10.69}, "sites": [["Ba", "4c", 0, 0.0998, 0.25], ["Ba", "8f", 0, 0.3508, 0.0784], ["Rh", "4c", 0, 0.7435, 0.25]], "relaxed_in": "r²SCAN+rVV10", "starting_structure": "a calculated one from the Open Quantum Materials Database"}, "values": {"sites": {"Ba1": {"Vzz_1e21_V_per_m2": 4.32, "asymmetry": 0.46, "Vzz_axis": "along c", "isotope": "137Ba", "quadrupole_coupling_size_MHz": 24.6, "highest_NQR_line_MHz": 12.7}, "Ba2": {"Vzz_1e21_V_per_m2": 3.5, "asymmetry": 0.2, "Vzz_axis": "at 84° to its shortest bond (to Rh)", "isotope": "137Ba", "quadrupole_coupling_size_MHz": 20.0, "highest_NQR_line_MHz": 10.1}, "Rh": {"Vzz_1e21_V_per_m2": -4.67, "asymmetry": 0.35}}}, "ground_state": {"method": "r²SCAN+rVV10", "program": "dft", "energy_above_hull_meV_per_atom": 42, "magnetic_order": "ferromagnetic"}, "notes_on_the_results": {"notes": ["At Rh, a coarser mesh of k-points may change the gradient by up to a quarter, or by 0.04 × 10²¹ V/m² where it is small.", "The remaining notes are on the crystal's structure and ground state.", "The crystal lies 42 meV per atom above another structure of this formula, one built by analogy with a form of RhBr₃, in space group C2/m.", "DFT often gives a metal weak moments that the real one lacks, so this one's may not be real."]}, "run_times": {"this_property": ["r²SCAN+rVV10 single point with electric field gradients (8 atoms, 1,176 k-points, spin-polarised): 3.9 min on 16 vCPUs (Intel Xeon).", "r²SCAN+rVV10 single point with electric field gradients on a coarser k-mesh as a check (8 atoms, 600 k-points, spin-polarised): 2.9 min on 16 vCPUs (Intel Xeon).", "Together these used 1.8 vCPU-hours."]}}